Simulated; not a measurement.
{"formula": "BaIrPdGe2", "space_group": "I-4m2", "property": "Mössbauer parameters", "of": {"nucleus": "193Ir"}, "method": {"name": "r²SCAN", "program": "dft", "known_error": "These runs use's own PAW data, which differ from the ground state's."}, "notes": ["Spin–orbit coupling is left out, which can move the gradients at and beside Ir. In our tests it moved some heavy elements' by next to nothing, and Bi's in Bi₂Se₃ by over half."], "caution": "Some of these results are doubtful; see the notes after them.", "values": {"sites": {"Ir": {"isomer_shift_mm_per_s": -0.19, "quadrupole_splitting_mm_per_s": 0.01}}}, "structure": {"cell": {"a": 4.137, "c": 12.901}, "sites": [["Ba", "2a", 0, 0, 0], ["Ir", "2c", 0, 0.5, 0.25], ["Pd", "2d", 0, 0.5, 0.75], ["Ge", "4e", 0, 0, 0.3544]], "relaxed_in": "r²SCAN", "starting_structure": "a calculated one from the Alexandria database"}, "ground_state": {"method": "r²SCAN", "program": "dft", "energy_above_hull_meV_per_atom": 47, "magnetic_order": "none"}, "notes_on_the_results": {"notes": ["The parameters are for atoms at rest. Velocities are for the γ ray of 73 keV. The splitting has the sign of eQVzz, for the ground level's tabulated quadrupole moment Q of +751 mb (Stone, IAEA, INDC(NDS)-0833, 2021).", "At Ir, a coarser mesh of k-points changes the quadrupole splitting by 0.01 mm/s.", "So its gradient, in 10²¹ V/m², isn't given as a value: Vzz = +0.089 along c and η = 0.", "By Löwdin's projections in the DFT code, Ir's d orbitals hold 8.07 electrons, and dxy + dx²−y² − (dxz + dyz)/2 − dz² is −0.16, with z along the axis of Vzz. These counts move charge from anions to cations, so they compare only between sites with like neighbours, and to about 0.03 electron. A positive imbalance makes Vzz more positive, but uneven p orbitals, which aren't counted, often outweigh it.", "The isomer shift is against Ir metal, from the density at the nucleus by a straight line that is fitted to the measured shifts of 7 sites. So few sites make the known error itself unsure, and five of them are complex ions, which we calculated in salts of our own choice."]}, "run_times": {"this_property": ["r²SCAN single point with electric field gradients (5 atoms, 4,000 k-points): 39 s on 4 vCPUs (Intel Xeon).", "r²SCAN single point with electric field gradients on a coarser k-mesh as a check (5 atoms, 1,728 k-points): 28 s on 4 vCPUs (Intel Xeon).", "r²SCAN single point (5 atoms, 800 k-points): 22 s on 4 vCPUs (Intel Xeon).", "Together these used 5.9 vCPU-minutes."]}}